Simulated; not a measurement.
{"formula": "Hg2TeSe", "space_group": "I-42d", "property": "band gap", "method": {"name": "HSE06, without phonons or spin–orbit coupling, but for the values that name the coupling", "program": "dft", "known_error": "In our tests HSE06 closed several narrow gaps, of up to 0.3 eV, and an optical one of 0.75 eV. A zero can also be false where the real crystal has a lower symmetry."}, "notes": ["The calculation keeps the crystal's symmetry, so it could miss a gap that needs orbitals or charges to order, or atoms to pair."], "caution": "The crystal's structure or ground state is in some doubt; see the notes after the results.", "structure": {"cell": {"a": 6.335, "c": 12.662}, "sites": [["Hg", "8d", 0.2696, 0.25, 0.125], ["Te", "4a", 0, 0, 0], ["Se", "4b", 0, 0, 0.5]], "relaxed_in": "r²SCAN+rVV10", "starting_structure": "a calculated one from the Alexandria database"}, "values": {"band_gap_eV": 0.0, "band_gap_with_spin_orbit_eV": 0.0}, "ground_state": {"method": "r²SCAN+rVV10", "program": "dft", "energy_above_hull_meV_per_atom": 17, "band_gap_eV": 0.0, "band_gap_with_spin_orbit_eV": 0.0, "magnetic_order": "none"}, "notes_on_the_results": {"notes": ["The bands touch, cross or nearly do, so any gap is under 0.05 eV.", "The band edges aren't followed once the gap has closed, so how far the bands overlap or have crossed is unknown.", "When HSE06 is made self-consistent with spin–orbit coupling, any gap is still under 0.05 eV.", "The remaining notes are on the crystal's structure and ground state.", "The ground state's bands, in r²SCAN+rVV10, touch or overlap only slightly, and that functional can close a real gap."]}, "run_times": {"this_property": ["HSE06 single point with band energies (8 atoms, 75 k-points, bands at 1 k-point): 50 s on 16 vCPUs (AMD EPYC).", "HSE06+SOC single point with band energies (8 atoms, 75 k-points, bands at 1 k-point): 3.0 min on 32 vCPUs (AMD EPYC).", "Together these used 1.8 vCPU-hours."]}}